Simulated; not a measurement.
{"formula": "C", "space_group": "Fd-3m", "property": "point defect", "of": {"defect": "Ir on C's site"}, "method": {"name": "DD-RSH-CAM supercell at one k-point, with the atoms relaxed from where r²SCAN left them after a search in PBEsol, and corrected for its size, with r²SCAN's changes of energy in a larger supercell of 280 atoms", "program": "VASP 6.6.1, with our DFT code for the band gap and the permittivities, and pydefect 0.10.1 for the correction", "known_error": "Only four levels of V to Ni in semiconductors were checked, which were 0.5 eV from measured ones on average and up to 1.2; those tests had no larger supercell, no relaxation in the hybrid and no 4d or 5d guest. This method failed a later check on impurities of many sorts, though it would have passed without the cases in Ge. It missed 6 of 24 measured levels, and we allowed at most a fifth. With each missed one put at a band edge, it was off by 19% of the gap on average, and a guess of mid-gap by 28%. That leaves out 82 more, which it hadn't settled or hadn't been run for. Of the 17 in hosts other than Ge it missed 3, and was off by 14%, against that guess's 25%."}, "notes": ["VASP then relaxed the perfect cell and five of the defect's structures in DD-RSH-CAM, on the same lattice. The perfect cell's atoms hardly moved. The valence-band top is the perfect cell's highest level, moved by r²SCAN's step from its k-point to the true top, and the gap of 5.6 eV is DD-RSH-CAM's by our DFT code. DD-RSH-CAM's share of exact exchange falls from 100% at short range to 17% at long range, which is the inverse of the crystal's electronic permittivity, and is half way between at 0.3 Å.", "Where Ir has a partly filled d or f shell, its levels are less sure, since its starting structures and spins come from semilocal functionals, and a hybrid too can misplace such a shell.", "Each charge's spin was chosen at a k-point that splits degenerate levels, and in PBEsol unless another came close there, so a higher one may be the true one. Only the nearest neighbours are listed, so longer bonds may be left out.", "Spin–orbit coupling is left out, though it is strong in the 5d shell of Ir, so any level or spin that involves that shell is less sure.", "The remaining notes are on the crystal's structure and ground state.", "A real form can lie above another if it is made at high pressure or temperature. DFT can also misrank two forms, as r²SCAN puts rutile above anatase, and hcp Co above bcc.", "The gap in r²SCAN is typically 20 to 30% too narrow, by our tests."], "caution": "The crystal's structure or ground state is in some doubt; see the notes after the results.", "values": {"host_band_gap_eV": 5.57, "stable_charges": [1, 0, -1], "transition_levels": [{"charges": "+1/0", "above_valence_band_eV": 3.37, "below_conduction_band_eV": 2.2}, {"charges": "0/-1", "above_valence_band_eV": 4.49, "below_conduction_band_eV": 1.08}], "capture_of_a_carrier": {"charge_before": 0, "captures": "hole", "zero_phonon_line_eV": 3.37, "relaxation_energy_eV": 0.31, "mean_phonon_energy_meV": 96, "huang_rhys_factor": null, "classical_barrier_to_nonradiative_capture_eV": 7.46, "emission_peak_if_radiative_eV": 3.06, "emission_width_at_300_K_eV": 0.42}}, "structure": {"origin_choice": 2, "cell": {"a": 3.56}, "sites": [["C", "8a", 0.125, 0.125, 0.125]], "relaxed_in": "r²SCAN", "starting_structure": "a measured one from the Crystallography Open Database"}, "ground_state": {"method": "r²SCAN", "program": "our DFT code", "energy_above_hull_meV_per_atom": 113, "magnetic_order": "none"}, "notes_on_the_results": {"notes": ["Charges from +1 to −3 were calculated, in a supercell of 128 atoms whose images lie 10.1 Å apart. There, at one mean-value k-point, away from Γ, VASP relaxed 16 defect structures with PBEsol, and then, with r²SCAN, the best at each charge that the defect held. A relaxation stops, often at its first step in the second functional, once it is predicted to gain under 4 meV more in the first or 8 meV in the second, and that gain is counted. One that runs out of steps may have up to 50 meV left. The size correction (after Kumagai and Oba) uses a static permittivity of 5.8.", "With r²SCAN, VASP also relaxed the states that are stable or nearly so in a larger supercell, of 280 atoms whose images lie 12.8 Å apart, and corrected them likewise. That changed their energies by −0.26 eV at +1, −0.19 eV at 0 and −0.22 eV at −1. DD-RSH-CAM wasn't run in that cell, and its energies at those charges are given the same changes.", "As the Fermi level rises through the gap, the defect's charge goes from +1 to 0, then −1. (+1/0) lies 3.37 eV above the valence-band top and 2.20 eV below the conduction-band bottom. (0/−1) lies 4.49 eV above the valence-band top and 1.08 eV below the conduction-band bottom.", "Counting from the valence-band top, the study from r²SCAN's energies, in HSE06's gap of 5.3 eV, has (+1/0) at 3.29 eV; (0/−1) at 4.40 eV. That puts (+1/0) 2.01 eV and (0/−1) 0.90 eV below HSE06's conduction-band bottom.", "At a charge of −1, it has 4 C at 1.83 to 1.86 Å, where C had 4 C at 1.54 Å. At a charge of 0, with one unpaired electron and 48% of the atoms' spin on one Ir, it has 4 C at 1.84 Å, where C had 4 C at 1.54 Å. At a charge of +1, it has 4 C at 1.83 Å, where C had 4 C at 1.54 Å.", "The defect's own relaxation in DD-RSH-CAM gained 0.02 eV at +1, 0.02 eV at 0, 0.00 eV at −1, 0.02 eV at −2 and 0.02 eV at −3.", "At a charge of 0 the defect can capture a hole from the valence-band top, which frees 3.37 eV. The atoms then move, by 1.6 amu^½ Å in mass-weighted distance, and give 0.31 eV to phonons, so the emission peaks at 3.06 eV. By the forces that set off that motion, the phonons' mean energy is 96 meV, and so the Huang–Rhys factor is 3.3. That makes the band 0.41 eV wide at half its height in the cold, and 0.42 eV at 300 K. The two states' parabolas cross 7.5 eV up, which is the classical barrier to capture without light. Any error in DD-RSH-CAM's gap passes into these energies. Stiff modes rule the phonons' mean energy, and far softer ones the atoms' motion, so that Huang–Rhys factor can't be trusted. This isn't the light of a transition within Ir's own d or f shells, which wasn't calculated. This hybrid's light wasn't checked against measurement.", "The functionals r²SCAN, HSE06 and DD-RSH-CAM agree that this defect can turn positive (a donor level) or negative (an acceptor level), and that it is stable at a charge of +1, 0 and −1. A level counts here however deep it is, and needn't dope the crystal. Of the levels that can be compared, (+1/0) differs most: r²SCAN, HSE06 and DD-RSH-CAM put it 62%, 60% and 61% of the way up their gaps, and differ by 2% of the gap. These results aren't independent: each hybrid starts from r²SCAN's structures and spins and tries no other charge, and r²SCAN takes HSE06's band edges.", "Across a series of dopants on C's site in this crystal, r²SCAN, HSE06 and DD-RSH-CAM agree on the trend of the levels that all three give as values. Among 16 dopants, 226 pairs of those levels have the same charges and lie at least 5% of the gap apart in some functional, and all three put 226 of these pairs in the same order. That leaves out any level that one of them doesn't settle, on which they may agree less. On whether a dopant can turn positive, negative, both or neither anywhere in the gap, they agree for 14 of the 15 whose stable charges all three give.", "The remaining notes are on the crystal's structure and ground state.", "Another structure of this formula, a measured one (COD 1200018) in space group R-3m, whose strongest bonds, judged by their lengths, form layers, lies 113 meV per atom below the crystal."]}, "run_times": {"this_property": ["Our DFT code, r²SCAN DFPT permittivity and Born charges with their ground state (2 atoms, 9×9×9 k-mesh, further k-points of its own for the field's response): 3 s on 4 vCPUs (Intel Xeon 6975P-C).", "Our DFT code, RPA@r²SCAN dielectric matrix at one q-point with its ground state (2 atoms, 3×3×3 k-mesh, 101 empty bands, 150 eV screening cutoff): 1 s on 4 vCPUs (AMD EPYC).", "Our DFT code, DD-RSH-CAM single point (2 atoms, 432 k-points): 1 s on 16 vCPUs (AMD EPYC).", "Our DFT code, DD-RSH-CAM's screened stand-in single point with band energies (2 atoms, 432 k-points, bands at 2 k-points): 2 s on 16 vCPUs (AMD EPYC).", "Our DFT code, r²SCAN single point (2 atoms, 9×9×9 k-mesh): 3 s on 4 vCPUs (AMD EPYC).", "Our DFT code, HSE06 single point with band energies (2 atoms, 432 k-points, bands at 2 k-points): 3 s on 16 vCPUs (Intel Xeon).", "Our DFT code, r²SCAN single point with band energies (2 atoms, 12×12×12 k-mesh, bands at 4 k-points): 2 s on 4 vCPUs (AMD EPYC).", "Our DFT code, r²SCAN DFPT Γ-point phonons, permittivity and Born charges with their ground state (2 atoms, 9×9×9 k-mesh, further k-points of its own for the field's response): 4 s on 4 vCPUs (AMD EPYC).", "pydefect, finite-size charge corrections, 25 runs: 2 to 3 s each on 4 vCPUs, summing to 56 s.", "Its runs, timed or not, include those on the perfect crystal, and the semilocal search for the defect's structures."]}}